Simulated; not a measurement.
{"material": "amorphous SiO₂/largely crystalline HfO₂ with an oxide layer of 75% P and 25% Pr", "family": "dipole layers between amorphous silica and largely crystalline hafnia", "design": {"dopant": "P", "codopant": "Pr", "share": 25}, "added_cations_1e14_per_cm2": {"P": 5.44, "Pr": 1.81}, "method": "Learned potentials made this structure. NEP89 quenched the two films, and PET-MAD relaxed them, and then, with every mass set to 25 u, melted the middle of the stack at 5000 K, held it at 3200 K for 4.5 ps, cooled it to 1400 K in 9 ps and then to 100 K, and relaxed it. r²SCAN in our DFT code at 500 eV (PAW, Γ point, dipole correction) then relaxed it for up to 12 steps, towards 0.12 eV/Å. Atoms tagged 0 stayed where the potentials put them, and those tagged 2 moved as one body. The undoped stacks' and crystalline oxides' values were calculated beforehand in our DFT code, with the same PAW files. A threshold shift is the vacuum step of a blank, which is the same stack with a layer of HfO₂, less this stack's. The learned potential is poor for open 4f shells, so it melted La in place of Pr, and only the DFT relaxation tells the two apart. There Pr is trivalent, with its 4f electrons held in the core, so their levels are left out of the gap. In trials with P alone, no chain of bonds joined the silica to the hafnia in 3 of 16 cells. The shift of such a cell is that of two separate faces with the oxide between them, and not of a bonded gate stack.", "check_against_measurements": "This method missed its check: for six elements, differences between mean shifts were 0.32 V off, where 0.25 was allowed and predicting no change gives 0.44. That supports a large change's direction, and not its size. The other quantities are unchecked. No measured shift was compared for P. No measured shift was compared for Pr.", "limits": "There is no silicon channel, gate metal or fixed charge, and the layer was put at the interface by hand. The potentials have no explicit long-range electrostatics. PET-MAD's energies favour large dipoles more than r²SCAN's do, so it probably exaggerates differences between layers. The slab's free faces can set its gap. The melt's height is fixed by an assumed volume for each oxide, which the added thickness mostly repeats.", "note": "This is one small glass. Its step scatters from glass to glass by 0.6 to 1.2 V, depending on the layer, so only the mean of many is a prediction. A state's shares are as our DFT code divides it among the atoms, and another division would give other shares.", "caution": "Some of these results are doubtful; see the notes after them.", "zero_of_the_shifts": "The blank only adds HfO₂ to HfO₂, which should shift nothing, yet its vacuum step lies 0.26 ± 0.05 V from that of the stack with no layer, for an unknown cause. So the zero of these shifts is unsure by about that much, and those from the blank were mostly more negative than the measured ones.", "threshold_shift_of_all_cells_V": {"mean": -0.481, "standard_error": 0.098, "cells": 127, "mean_from_the_stack_with_no_layer": -0.208}, "r2SCAN": {"vacuum_step_hafnia_less_silica_eV": -5.047, "slab_gap_eV": 0.679, "highest_filled_state_shares": {"O": 0.95, "Si": 0.05, "Hf": 0.0, "Pr": 0.0, "P": 0.0}, "lowest_empty_state_shares": {"O": 0.4, "Si": 0.0, "Hf": 0.6, "Pr": 0.0, "P": 0.0}, "threshold_shift_V": 3.678, "largest_force_left_eV_per_angstrom": 0.087, "dopants": {"P": {"effective_coordination_number": 3.87, "oxygen_bond_angstrom": 1.535, "share_of_its_oxygens_on_Si": 0.14, "share_of_its_oxygens_on_Hf": 0.38}, "Pr": {"effective_coordination_number": 4.13, "oxygen_bond_angstrom": 2.327, "share_of_its_oxygens_on_Si": 0.44, "share_of_its_oxygens_on_Hf": 0.0}}, "Si_O_Si_bridges": 46, "oxygens_on_one_Si": 5, "O_O_bonds": 0}, "structure_from_the_learned_potentials": {"cell_angstrom": [10.5, 10.5, 30.0], "elements": "O O Si O O O O Si Si O O Si O O O Si O O Si Si Si O O Si O O O Si O O Si Si O O O O O Si Si O O O Si Si O O Si O O Si O O O O O O O O O Si O Si Si O O O O Si Si O O Si Hf O O O Hf Hf O O O Hf O Hf O Hf Hf O O Hf Hf O O O O Hf O O O O Hf Hf O Hf Hf O O O O O O O O O Hf Hf Hf Hf O O O O O Hf O O Hf O O O O Hf O O O Hf Hf O O O Hf O O O O O O O Pr O P O P O O P O O P Pr O P O P O O O O O O", "tags": "10001011101011000110110111110011001110110101000100010101111001010000100011221212111121222222212221121212211211221112122212211111111212221122122111111111111111111111111111", "positions_angstrom": [[9.189, 2.995, 10.284], [0.514, 7.755, 7.961], [7.578, 5.099, 5.999], [5.448, 2.96, 7.354], [10.357, 0.931, 11.54], [6.96, 9.418, 5.782], [10.45, 8.934, 10.883], [8.379, 3.729, 11.534], [2.44, 0.673, 9.299], [1.35, 4.02, 5.415], [1.608, 9.625, 12.746], [0.034, 3.964, 6.399], [1.09, 1.502, 9.451], [4.262, 9.241, 12.532], [3.249, 5.728, 5.645], [6.077, 6.374, 8.253], [7.47, 6.648, 5.426], [9.731, 6.496, 9.527], [9.681, 1.408, 10.088], [3.808, 7.034, 6.409], [5.373, 2.795, 11.001], [8.025, 5.348, 11.468], [5.039, 7.69, 5.581], [7.983, 10.078, 13.885], [0.334, 6.615, 11.817], [8.125, 0.626, 10.473], [5.615, 1.324, 10.428], [7.112, 6.622, 11.156], [6.71, 7.757, 7.686], [0.316, 5.029, 7.591], [6.703, 0.319, 9.787], [2.842, 9.286, 11.658], [4.504, 6.445, 7.783], [2.979, 3.756, 7.486], [6.817, 3.239, 11.558], [2.961, 0.053, 10.732], [9.345, 3.614, 12.797], [4.164, 3.02, 8.31], [9.794, 7.436, 10.844], [9.456, 9.752, 13.327], [4.05, 3.232, 5.162], [1.785, 5.967, 9.603], [5.555, 2.891, 5.747], [0.068, 9.981, 12.132], [9.461, 0.794, 8.593], [3.743, 1.508, 8.719], [9.966, 0.881, 7.064], [6.069, 9.39, 10.399], [0.534, 10.145, 6.751], [2.902, 4.169, 5.895], [2.411, 9.718, 8.49], [6.233, 6.317, 9.838], [6.595, 4.036, 5.235], [8.262, 7.78, 11.175], [0.008, 2.388, 6.787], [6.754, 9.976, 12.868], [6.059, 7.392, 12.169], [2.418, 5.222, 12.138], [2.665, 7.79, 11.132], [0.559, 6.25, 8.602], [9.084, 4.483, 5.834], [5.822, 9.0, 11.948], [1.488, 8.949, 7.405], [4.694, 3.653, 9.754], [8.576, 0.774, 6.254], [6.12, 1.372, 5.572], [6.996, 5.216, 7.535], [7.029, 0.372, 6.508], [1.887, 6.35, 11.199], [2.605, 8.134, 6.519], [6.599, 0.377, 8.133], [6.583, 7.89, 6.062], [2.05, 1.897, 19.256], [2.591, 8.282, 17.287], [6.545, 5.394, 24.829], [1.626, 0.146, 23.023], [4.518, 3.574, 20.692], [2.737, 8.893, 23.305], [8.401, 3.694, 19.12], [9.403, 3.644, 22.825], [3.173, 0.135, 19.067], [1.864, 5.196, 19.438], [7.898, 0.954, 14.783], [9.566, 3.754, 20.72], [4.103, 1.896, 24.794], [1.888, 9.045, 19.257], [0.151, 0.143, 24.411], [4.156, 0.147, 22.829], [9.352, 1.896, 24.785], [2.74, 1.896, 23.314], [7.987, 5.393, 23.302], [9.35, 5.399, 24.781], [6.547, 8.889, 24.83], [0.835, 0.636, 20.205], [1.294, 1.894, 24.838], [5.402, 0.14, 24.414], [4.154, 3.643, 22.83], [2.992, 9.014, 21.142], [5.687, 7.548, 15.996], [6.873, 3.641, 23.023], [4.238, 7.193, 20.737], [5.4, 7.141, 24.408], [0.15, 8.617, 20.306], [5.401, 3.642, 24.415], [7.989, 1.893, 23.307], [5.487, 5.551, 20.57], [3.017, 5.276, 21.176], [1.624, 3.644, 23.024], [5.886, 3.489, 19.139], [5.517, 8.8, 20.801], [9.401, 7.143, 22.818], [6.873, 0.142, 23.02], [0.151, 5.663, 20.412], [6.304, 5.623, 17.428], [7.103, 1.826, 19.247], [0.148, 3.644, 24.413], [6.975, 9.01, 19.348], [2.737, 5.396, 23.308], [1.293, 5.396, 24.832], [9.405, 0.148, 22.823], [8.208, 5.32, 21.169], [4.151, 7.141, 22.824], [6.546, 1.89, 24.834], [4.484, 0.174, 20.695], [8.35, 0.068, 19.233], [8.567, 1.905, 21.036], [9.606, 10.483, 20.742], [5.697, 1.856, 20.966], [3.132, 1.918, 21.102], [1.536, 5.919, 17.497], [7.26, 8.956, 17.338], [0.148, 7.143, 24.405], [8.208, 8.894, 21.181], [1.62, 7.144, 23.013], [4.104, 8.892, 24.78], [7.987, 8.892, 23.3], [7.031, 5.176, 19.3], [5.837, 0.201, 19.106], [6.871, 7.143, 23.012], [1.295, 8.89, 24.83], [9.347, 7.146, 20.732], [9.352, 8.894, 24.775], [4.102, 5.396, 24.785], [0.75, 3.38, 19.757], [7.423, 1.809, 17.154], [1.96, 2.305, 12.81], [2.204, 6.953, 15.219], [4.391, 2.806, 12.3], [3.213, 9.738, 14.843], [5.466, 9.975, 15.789], [5.296, 6.726, 17.275], [5.245, 7.59, 18.548], [0.501, 0.38, 16.844], [3.904, 6.13, 16.962], [7.96, 7.093, 19.272], [2.433, 6.871, 16.68], [1.163, 0.048, 15.545], [3.211, 3.67, 14.414], [8.486, 1.724, 16.044], [0.891, 4.224, 13.532], [1.127, 1.643, 17.464], [3.34, 2.52, 13.441], [9.242, 2.932, 15.7], [6.517, 8.957, 16.035], [3.809, 1.213, 14.132], [2.628, 7.126, 19.531], [0.539, 9.748, 17.868], [3.199, 3.649, 19.094], [9.465, 0.569, 16.625], [7.605, 8.836, 14.949]]}, "structure_after_r2SCAN": {"cell_angstrom": [10.5, 10.5, 30.0], "elements": "O O Si O O O O Si Si O O Si O O O Si O O Si Si Si O O Si O O O Si O O Si Si O O O O O Si Si O O O Si Si O O Si O O Si O O O O O O O O O Si O Si Si O O O O Si Si O O Si Hf O O O Hf Hf O O O Hf O Hf O Hf Hf O O Hf Hf O O O O Hf O O O O Hf Hf O Hf Hf O O O O O O O O O Hf Hf Hf Hf O O O O O Hf O O Hf O O O O Hf O O O Hf Hf O O O Hf O O O O O O O Pr O P O P O O P O O P Pr O P O P O O O O O O", "tags": "10001011101011000110110111110011001110110101000100010101111001010000100011221212111121222222212221121212211211221112122212211111111212221122122111111111111111111111111111", "positions_angstrom": [[9.281, 2.918, 10.372], [0.514, 7.755, 7.961], [7.578, 5.099, 5.999], [5.448, 2.96, 7.354], [10.378, 0.798, 11.59], [6.96, 9.418, 5.782], [10.578, 8.823, 10.856], [8.399, 3.62, 11.585], [2.465, 0.653, 9.305], [1.35, 4.02, 5.415], [1.765, 9.507, 12.718], [0.034, 3.964, 6.399], [1.096, 1.437, 9.546], [4.394, 9.174, 12.466], [3.249, 5.728, 5.645], [6.077, 6.374, 8.253], [7.47, 6.648, 5.426], [9.758, 6.438, 9.56], [9.743, 1.331, 10.11], [3.808, 7.034, 6.409], [5.399, 2.701, 11.003], [8.074, 5.239, 11.472], [5.039, 7.69, 5.581], [8.184, 9.762, 13.856], [0.457, 6.513, 11.824], [8.169, 0.57, 10.492], [5.635, 1.223, 10.443], [7.194, 6.526, 11.159], [6.71, 7.757, 7.686], [0.316, 5.029, 7.591], [6.763, 0.275, 9.771], [2.965, 9.197, 11.586], [4.504, 6.445, 7.783], [2.979, 3.756, 7.486], [6.838, 3.148, 11.564], [3.048, -0.014, 10.702], [9.289, 3.492, 12.905], [4.164, 3.02, 8.31], [9.885, 7.343, 10.883], [9.66, 9.489, 13.323], [4.05, 3.232, 5.162], [1.823, 5.961, 9.552], [5.555, 2.891, 5.747], [0.222, 9.852, 12.11], [9.461, 0.794, 8.593], [3.743, 1.508, 8.719], [9.966, 0.881, 7.064], [6.193, 9.31, 10.383], [0.534, 10.145, 6.751], [2.902, 4.169, 5.895], [2.411, 9.718, 8.49], [6.305, 6.302, 9.838], [6.595, 4.036, 5.235], [8.368, 7.671, 11.293], [0.008, 2.388, 6.787], [6.892, 9.798, 12.923], [6.136, 7.294, 12.181], [2.536, 5.075, 12.009], [2.814, 7.679, 11.131], [0.559, 6.25, 8.602], [9.084, 4.483, 5.834], [5.958, 8.896, 11.911], [1.488, 8.949, 7.405], [4.704, 3.59, 9.791], [8.576, 0.774, 6.254], [6.12, 1.372, 5.572], [6.996, 5.216, 7.535], [7.029, 0.372, 6.508], [1.994, 6.259, 11.144], [2.605, 8.134, 6.519], [6.599, 0.377, 8.133], [6.583, 7.89, 6.062], [2.522, 1.349, 19.208], [3.067, 7.81, 17.409], [7.085, 4.836, 24.826], [2.166, -0.412, 23.02], [4.986, 3.033, 20.676], [3.277, 8.335, 23.301], [8.891, 3.165, 19.131], [9.943, 3.086, 22.821], [3.655, -0.399, 19.076], [2.348, 4.665, 19.404], [8.156, 0.548, 14.895], [10.062, 3.216, 20.7], [4.643, 1.338, 24.79], [2.351, 8.523, 19.27], [0.691, -0.416, 24.407], [4.696, -0.412, 22.826], [9.892, 1.337, 24.781], [3.28, 1.337, 23.31], [8.527, 4.835, 23.298], [9.89, 4.84, 24.777], [7.087, 8.331, 24.826], [1.352, 0.074, 20.226], [1.834, 1.336, 24.834], [5.942, -0.418, 24.41], [4.694, 3.085, 22.826], [3.509, 8.476, 21.162], [6.176, 6.969, 15.992], [7.413, 3.083, 23.019], [4.751, 6.652, 20.716], [5.94, 6.583, 24.404], [0.651, 8.059, 20.38], [5.941, 3.084, 24.411], [8.529, 1.335, 23.303], [5.991, 5.013, 20.578], [3.515, 4.701, 21.172], [2.164, 3.086, 23.02], [6.375, 2.949, 19.178], [6.022, 8.25, 20.782], [9.941, 6.584, 22.814], [7.413, -0.416, 23.016], [0.625, 5.114, 20.369], [6.697, 5.028, 17.436], [7.584, 1.279, 19.277], [0.688, 3.085, 24.409], [7.448, 8.468, 19.289], [3.277, 4.837, 23.304], [1.833, 4.838, 24.828], [9.945, -0.411, 22.819], [8.704, 4.781, 21.179], [4.691, 6.583, 22.82], [7.086, 1.332, 24.83], [4.968, -0.37, 20.685], [8.826, -0.482, 19.247], [9.078, 1.355, 21.058], [10.109, 9.918, 20.724], [6.171, 1.313, 20.996], [3.616, 1.376, 21.103], [1.976, 5.48, 17.526], [7.602, 8.53, 17.28], [0.688, 6.585, 24.401], [8.704, 8.335, 21.189], [2.16, 6.586, 23.009], [4.643, 8.333, 24.776], [8.527, 8.334, 23.296], [7.507, 4.636, 19.271], [6.314, -0.333, 19.131], [7.411, 6.585, 23.008], [1.835, 8.332, 24.826], [9.826, 6.598, 20.712], [9.892, 8.336, 24.771], [4.642, 4.838, 24.781], [1.256, 2.829, 19.785], [7.838, 1.314, 17.256], [2.084, 2.008, 12.798], [2.627, 6.632, 15.268], [4.472, 2.652, 12.36], [3.52, 9.468, 14.685], [5.663, 9.375, 15.823], [5.736, 6.173, 17.257], [5.724, 7.027, 18.549], [0.828, -0.25, 16.896], [4.319, 5.646, 16.963], [8.449, 6.554, 19.244], [2.869, 6.45, 16.704], [1.468, -0.652, 15.619], [3.186, 3.468, 14.429], [8.874, 1.23, 16.111], [0.99, 3.971, 13.266], [1.507, 1.004, 17.507], [3.424, 2.317, 13.475], [9.671, 2.419, 15.825], [6.82, 8.46, 15.988], [3.949, 1.059, 14.229], [3.093, 6.582, 19.604], [0.854, 9.154, 17.975], [3.678, 3.103, 19.071], [9.808, 0.009, 16.654], [7.85, 8.44, 14.857]]}, "notes_on_the_results": {"known_limit": "Where our DFT code holds a lanthanide's 4f shell in the core, it uses pslibrary's PAW files with an added f projector. That projector was set by agreement with VASP, so a repeat in VASP isn't wholly independent. "}, "run_times": ["melt and quench of 2 cells with the learned potential PET-MAD, 64 runs (170 atoms): 2,153 to 7,219 s each on 4 vCPUs (AMD EPYC, Intel Xeon).", "r²SCAN relaxation in our DFT code, 128 runs (170 atoms): 154 to 1,458 s each on 16 vCPUs (AMD EPYC, Intel Xeon).", "HSE06 single point in our DFT code, 4 runs (170 atoms): 589 to 889 s each on 16 vCPUs (AMD EPYC, Intel Xeon)."]}